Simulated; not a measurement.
{"formula": "Tl3SeBr", "space_group": "C2/m", "property": "relaxed structure and formation energy", "method": {"name": "r²SCAN+rVV10", "program": "our DFT code"}, "notes": ["A learned potential took the relaxation's first steps, and DFT finished it. No distortion of lower symmetry was looked for, except any that an order of spins or orbitals brings, so the crystal may be unstable against one.", "The values with spin–orbit coupling rest on a further run, with no atom moved. All the others leave it out. In our tests on six compounds, our DFT code and VASP differed by 0.01 eV per atom on average in the coupling's effect on the formation energy.", "The hull is built from a list of measured and predicted phases of these elements, in the same method. Most of those were relaxed by a learned potential and then loosely by DFT, which in a few left the potential's cell as it was.", "Without spin–orbit coupling, which lowers free atoms of Tl, Pb, Bi and Po, the cohesive energy is too high.", "A label such as Tl1 counts that element's sites, in the structure's order.", "The formation energy is relative to hcp Tl, trigonal Se and solid Br₂.", "Our list of phases has no other structure of this formula, so none was compared.", "Without spin–orbit coupling, a narrow gap in r²SCAN+rVV10 of a compound of Sb, Te, Hg or Tl can be too wide as well as too narrow.", "With spin–orbit coupling a gap in r²SCAN+rVV10 is usually too narrow, so it needn't be nearer the real one than the gap without."], "caution": "Some of these results are doubtful; see the notes after them.", "structure": {"cell": {"a": 12.22, "b": 4.32, "c": 12.787, "beta": 104.49}, "sites": [["Tl", "4i", 0.1008, 0, 0.1902], ["Tl", "4i", 0.1248, 0, 0.6025], ["Tl", "4i", 0.3905, 0, 0.0708], ["Se", "4i", 0.2285, 0, 0.8444], ["Br", "4i", 0.4155, 0, 0.6185]], "relaxed_in": "r²SCAN+rVV10", "before_relaxation": {"source": "a calculated one from the Alexandria database", "space_group": "C2/m", "cell": {"a": 12.877, "b": 4.392, "c": 13.057, "beta": 103.48}, "sites": [["Tl", "4i", 0.1021, 0, 0.1838], ["Tl", "4i", 0.1179, 0, 0.6095], ["Tl", "4i", 0.3845, 0, 0.0727], ["Se", "4i", 0.2318, 0, 0.8431], ["Br", "4i", 0.4371, 0, 0.6329]]}}, "values": {"formation_energy_eV_per_atom": -0.584, "energy_above_hull_meV_per_atom": 64, "cohesive_energy_eV_per_atom": 2.83, "band_gap_eV": 0.58, "gap_is_direct": false, "least_direct_gap_eV": 1.08, "density_g_per_cm3": 7.85, "volume_Å3_per_atom": 32.68, "magnetic_order": "none", "formation_energy_with_spin_orbit_eV_per_atom": -0.513, "band_gap_with_spin_orbit_eV": 0.46, "least_direct_gap_with_spin_orbit_eV": 0.96, "dimensions_of_bonding": 3, "is_polar": false, "nearest_neighbours_Å": {"Tl–Se": 2.96, "Tl–Br": 3.31}, "neighbours": {"Tl1": "2 Se at 3.11 Å, 2 Br at 3.31 Å and 2 Tl at 3.41 Å [TlSe₂Br₂, all to one side, with angles of 80, 82, 88 and 137°]", "Tl2": "1 Se at 3.03 Å, 5 Br (2 at 3.39, 2 at 3.49 and 1 at 3.51 Å) and 1 Tl at 3.49 Å [TlSeBr₅ trigonal prism]", "Tl3": "3 Se (2 at 2.96 and 1 at 3.07 Å) and 3 Tl (2 at 3.41 and 1 at 3.59 Å)", "Se": "6 Tl at 2.96 to 3.11 Å", "Br": "7 Tl at 3.31 to 3.51 Å"}, "lowest_mixture_of_other_formulas": [{"formula": "Tl5Se2Br", "space_group": "I4/mcm", "share_of_atoms": 0.686, "formation_energy_eV_per_atom": -0.572, "structure_is_from": "the Materials Project"}, {"formula": "Tl6SeBr4", "space_group": "P4/mnc", "share_of_atoms": 0.314, "formation_energy_eV_per_atom": -0.816, "structure_is_by_analogy": true}], "energy_above_that_mixture_meV_per_atom": 64}, "notes_on_the_results": {"notes": ["With a gap as narrow as this crystal's, r²SCAN+rVV10 can put the wrong valley lowest, as it does in Ge.", "Through its 2 Se and 2 Br, Tl1 shares edges with 7 Tl, and corners with 8 Tl (Tl–Se/Br–Tl 81 to 169°). Through its 1 Se and 5 Br, Tl2 shares a face with 1 Tl, edges with 10 Tl, and corners with 11 Tl (Tl–Se/Br–Tl 105 to 169°). Through its 3 Se, Tl3 shares edges with 3 Tl, and corners with 9 Tl (Tl–Se–Tl 81 to 166°).", "The crystal's strongest bonds, judged by their lengths, formed layers before its relaxation, and now form a three-dimensional network. A bond that joins them, Tl–Br, has shortened from 3.78 to 3.49 Å.", "No moments survive from a start with parallel spins.", "The band gap is indirect, from a point near k = (0.29, 0, 0.33) to a point near k = (0.63, 0.47, −0.47). The least direct gap lies at a point near k = (0.99, 0.35, −0.49). Here k is in the reciprocal axes of the conventional cell."], "on_the_method": {"known_error": "On compounds with a large volume per atom in our tests, it missed measured formation enthalpies by 0.06 eV per atom and volumes by 1.7% on average. Its competing phases and elements may have used any of our builds. Put on one zero, their energies agreed within 0.13 meV per atom in nine of ten, but about one magnetic run in fifty ended in another state."}}, "run_times": {"relaxation_and_ground_state": ["The learned potential PET-MAD, first guess at the structure, which DFT may not use (10 atoms): 17 s on 4 vCPUs (Intel Xeon).", "Our DFT code, r²SCAN+rVV10 single point, 2 runs (10 atoms): 13 s (40 k-points) and 24 s (36 k-points, spin-polarised) on 4 vCPUs (Intel Xeon).", "Our DFT code, r²SCAN+rVV10 relaxation, 2 runs (10 atoms): 4 s (120 k-points, 2 steps) and 25 s (80 k-points, 12 steps) on 16 vCPUs.", "Our DFT code, r²SCAN+rVV10 single point with band energies, 4 runs (10 atoms, 80 k-points): from 4 s (bands at 62 k-points) to 18 s (bands at 134 k-points) on 16 vCPUs, summing to 41 s.", "Our DFT code, r²SCAN+rVV10+SOC single point with band energies, 2 runs (10 atoms, 40 k-points): 6 s (bands at 14 k-points) and 8 s (with a search for the band edges over many further k-points) on 16 vCPUs (AMD EPYC).", "Together these used 26 vCPU-minutes."]}}